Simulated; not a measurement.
{"formula": "Pd2Si", "space_group": "P-62m", "property": "relaxed structure and ground state", "method": {"name": "SCAN", "program": "VASP 6.6.1", "in_general": "The crystal is relaxed with density functional theory in VASP, a plane-wave PAW code, using SCAN, a meta-GGA functional, with spin. DFT starts from a learned potential's guess (PET-MAD or PET-OMat) where that lies near the starting structure, and from the starting structure too where the guess goes far. A few collinear magnetic orders are tried wherever a moment survives, and the relaxation keeps the starting symmetry unless such an order lowers it. All this is at 0 K, for perfectly ordered crystals, without zero-point energy, spin–orbit coupling, a Hubbard U or long-range dispersion forces. VASP gives the energies, forces and stresses, and our own optimiser moves the atoms and the cell, with the stress corrected for the finite cutoff."}, "values": {"volume_Å3_per_atom": 13.85, "density_g_per_cm3": 9.63, "formation_energy_eV_per_atom": -0.756, "band_gap_eV": 0.0, "magnetic_order": "none"}, "structure": {"cell": {"a": 6.419, "c": 3.493}, "sites": [["Pd", "3f", 0.3937, 0, 0], ["Pd", "3g", 0.7355, 0, 0.5], ["Si", "1a", 0, 0, 0], ["Si", "2d", "1/3", "2/3", 0.5]], "relaxed_in": "SCAN", "starting_structure": "a measured one from the Crystallography Open Database", "before_relaxation": {"space_group": "P-62m", "cell": {"a": 6.496, "c": 3.433}, "sites": [["Pd", "3f", 0.3938, 0, 0], ["Pd", "3g", 0.7364, 0, 0.5], ["Si", "1a", 0, 0, 0], ["Si", "2d", "1/3", "2/3", 0.5]]}}, "measured": ["Measured at an unlisted temperature: a = 6.496 Å and c = 3.433 Å (Acta Chemica Scandinavica 20, 2381, 1966; COD 9017376). The relaxed volume is 0.7% smaller. In the measured cell, the relaxed fractional coordinates put every atom within 0.01 Å of its measured place."], "notes_on_the_results": {"notes": ["Relaxed Pd₂Si: space group P-62m, 9 atoms in the primitive cell, 13.85 Å³ per atom, 9.63 g/cm³", "Neighbours: Pd1 has 5 Si (1 at 2.53 and 4 at 2.64 Å) and 6 Pd (2 at 2.80 and 4 at 2.83 Å). Pd2 has 4 Si (2 at 2.39 and 2 at 2.44 Å) and 8 Pd (2 at 2.80, 4 at 2.83 and 2 at 2.94 Å) [distorted cuboctahedron]. Si1 has 9 Pd (6 at 2.44 and 3 at 2.53 Å) [tricapped trigonal prism]. Si2 has 9 Pd (3 at 2.39 and 6 at 2.64 Å). The shortest Si–Si distance is 3.49 Å.", "Formation energy: −0.756 eV per atom, from fcc Pd (space group Fm-3m, ferromagnetic in SCAN, unlike the real metal) and Si (space group Fd-3m).", "Magnetism: no moments. No lower state came from starting with parallel spins.", "Band gap (SCAN): none, so it is a metal. Its electrons could fill whole bands, but these overlap the next by at least 1.77 eV. The density of states at the Fermi level, averaged over about 0.1 eV, is 0.19 per eV per atom."]}, "run_times": {"this_calculation": ["VASP, SCAN single point, 4 runs (9 atoms): from 1.7 min (225 k-points, light settings) to 5.3 min (432 k-points) on 4 vCPUs (AMD EPYC), summing to 13 min.", "The learned potential PET-OMat, finite-difference Hessian to precondition DFT's relaxation, 2 runs (9 atoms): 9 to 12 s each on 4 vCPUs (AMD EPYC).", "VASP, SCAN relaxation, 2 runs (9 atoms): 4.2 min (225 k-points, 3 steps) and 4.8 min (432 k-points, 4 steps) on 16 vCPUs (AMD EPYC).", "VASP, SCAN single point with band energies (9 atoms, 396 k-points, bands at 98 k-points): 4.9 min on 16 vCPUs (AMD EPYC).", "Together these used 4.6 vCPU-hours."]}}